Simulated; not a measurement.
{"material": "Ba₀.₅Pb₀.₅HfO₃/BaSnO₃ on BaSnO₃(001)", "family": "junctions of perovskite oxides", "design": {"substrate": "BaSnO3", "face": "001", "first": "Ba0.5Pb0.5HfO3", "second": "BaSnO3"}, "junction": "Ba₀.₅Pb₀.₅HfO₃/BaSnO₃ on BaSnO₃(001)", "structure": "perovskite", "substrate": "BaSnO₃", "face": "(001)", "method": {"program": "dft", "version": "0.2.0 for most permittivities and relaxations of superlattices", "settings": "PAW at 520 eV. Each layer is relaxed in r²SCAN as a strained bulk crystal. Its band edges are those of a dielectric-dependent hybrid, which is PBE0 with its share of exact exchange set once to the inverse of the layer's electronic permittivity in r²SCAN. r²SCAN adds the shifts from a finer k-mesh and from spin–orbit coupling. The potentials at the atoms of an r²SCAN superlattice line up the two layers, whose middles are held while the interfaces relax, and the barriers are the mean of its two interfaces'."}, "check_against_measurements": {"summary": "The barrier for holes was compared with five measured junctions (Schafranek et al., 2011; Treske et al., 2015; Baniecki et al., 2017; Kim et al., 2019; Hoffmann et al., 2026), which are too few for a verdict. Two of the five are photoemission values that their authors think 0.3 and 0.4 eV too small, and two more junctions were left out since laboratories disagree. Its mean error was 0.58 eV in a value, more than the measured values' mean size of 0.34 eV, and 0.43 eV in a change between two junctions, which beats predicting no change (0.73 eV) only through one of the five. Two barriers calculated as 1.1 eV were measured as 0.16 and 0.30 eV, and one calculated as −0.54 eV as 0.15 eV. HSE06, which hadn't been chosen beforehand, did better on the same five, with 0.37 eV in a value and 0.16 eV in a change. The barrier for electrons did worse than predicting no change, with a mean error of 1.2 eV on six junctions, whose values were derived from valence offsets and gaps, or from tunnelling fits that their authors call underestimates (Kim et al., 2017 and 2019; Cho et al., 2021). Alloys and the gaps are unchecked.", "properties": {"barrier for holes": {"bar": "missed, with too few cases, an error in a change of 0.43 eV, against a bar of 0.35 and 0.73 for predicting no change, and an error in a value of 0.58 eV, against a bar of 0.17", "least_change_taken_as_resolved": "0.75 eV"}}, "failed": {"barrier for electrons": "an error in a change of 0.83 eV, against a bar of 0.13 and 0.27 for predicting no change"}}, "warnings": "An alloy is one small ordered cell, the interfaces are undoped, and the atoms don't vibrate. Whether a layer could be grown, or would relax its strain, separate or take another structure, is untested. Each bulk layer keeps a centre of inversion, so a ferroelectric is calculated unpolarised. The superlattice's free planes can polarise. In five junctions with a titanate, barring their moves in the plane changed the r²SCAN line-up by up to 0.05 eV. Relaxed in the DFT code's r²SCAN, eleven alloys' lattice constants lay from 0.1% below to 0.8% above the interpolated ones, so an alloy's strains can be out by that much. Two B cations in equal amounts are in rock-salt order, whose gap may be far from a random alloy's. The layers share an AO plane at one interface and a BO₂ plane at the other, and the barriers are the mean of the two. Those planes leave no charge even where the cations' valences differ, so any electron gas is left out.", "definitions": "The barrier for electrons is the second layer's conduction edge less the first's, and that for holes is the first's valence edge less the second's. Of the four methods, the last is the result, and the only one that the check against measurements speaks of. The substrate only sets the lattice in the plane. Strain is positive under tension, against a lattice that in an alloy is interpolated linearly between calculated ones.", "barriers_from_the_first_layer_into_the_second_eV": {"r²SCAN": {"electrons": -2.807, "holes": 0.401}, "HSE06": {"electrons": -2.97, "holes": 0.762}, "dielectric-dependent hybrid": {"electrons": -2.915, "holes": 0.893}, "that hybrid with spin–orbit coupling": {"electrons": -2.318, "holes": 0.892}}, "calculated_alignment": "staggered (type II)", "layers": [{"material": "Ba₀.₅Pb₀.₅HfO₃", "is_an_ordered_model_of_an_alloy": true, "strains_along_the_cell_vectors_in_the_plane_percent": [-0.32, -0.32], "principal_strains_in_the_plane_percent": [-0.32, -0.32], "strain_along_the_growth_percent": 0.68, "mean_bonds_A": {"Hf–O": 2.085}, "mean_B_O_B_angles_degrees": {"in the plane": 168.4, "across the plane": 165.5}, "electronic_permittivity_r2scan": 4.97, "share_of_exact_exchange": 0.201, "orbitals_of_the_edges_r2scan": {"valence": {"O 2p": 0.788, "Pb 6s": 0.204}, "conduction": {"O 2s": 0.017, "O 2p": 0.033, "Hf 5d": 0.801, "Pb 6p": 0.146}}, "gap_eV": {"r²SCAN": 3.972, "HSE06": 4.721, "dielectric-dependent hybrid": 5.051, "that hybrid with spin–orbit coupling": 4.457}, "structure_before_relaxing_A": {"symbols": ["O", "O", "O", "O", "O", "O", "O", "O", "O", "O", "O", "O", "Hf", "Hf", "Hf", "Hf", "Ba", "Pb", "Ba", "Pb"], "cell": [[5.842, 0.0, 0.0], [0.0, 5.842, 0.0], [0.0, 0.0, 8.304163]], "positions": [[1.31445, 1.60655, -0.207622], [4.23545, 1.31445, 0.207622], [1.60655, 4.52755, -0.207622], [4.52755, 4.23545, 0.207622], [0.292075, 0.0, 2.076041], [2.628925, 2.921, 2.076041], [1.31445, 1.60655, 4.359703], [4.23545, 1.31445, 3.94446], [1.60655, 4.52755, 4.359703], [4.52755, 4.23545, 3.94446], [-0.292075, 0.0, 6.228122], [3.213075, 2.921, 6.228122], [0.0, 0.0, 0.0], [2.921, 2.921, 0.0], [0.0, 0.0, 4.152081], [2.921, 2.921, 4.152081], [2.921, 0.0, 2.076041], [0.0, 2.921, 2.076041], [2.921, 0.0, 6.228122], [0.0, 2.921, 6.228122]]}, "structure_after_relaxing_A": {"symbols": ["O", "O", "O", "O", "O", "O", "O", "O", "O", "O", "O", "O", "Hf", "Hf", "Hf", "Hf", "Ba", "Pb", "Ba", "Pb"], "cell": [[5.842, 0.0, 0.0], [0.0, 5.842, 0.0], [0.0, 0.0, 8.344319]], "positions": [[1.349635, 1.571376, 8.152439], [4.259919, 1.338911, 0.000787], [1.582081, 4.503089, 8.343533], [4.492365, 4.270624, 0.191881], [0.12623, 0.233721, 2.08608], [2.686371, 2.795779, 2.08608], [1.349635, 1.571376, 4.36404], [4.259919, 1.338911, 4.171373], [1.582081, 4.503089, 4.172947], [4.492365, 4.270624, 3.980279], [5.71577, -0.233721, 6.25824], [3.155629, 3.046221, 6.25824], [0.0, 0.0, -0.0], [2.921, 2.921, -0.0], [0.0, 0.0, 4.17216], [2.921, 2.921, 4.17216], [2.960528, -0.039666, 2.08608], [0.153751, 2.766576, 2.08608], [2.881472, 0.039666, 6.25824], [-0.153751, 3.075424, 6.25824]]}}, {"material": "BaSnO₃", "is_an_ordered_model_of_an_alloy": false, "strains_along_the_cell_vectors_in_the_plane_percent": [0.0, 0.0], "principal_strains_in_the_plane_percent": [0.0, 0.0], "strain_along_the_growth_percent": 0.01, "mean_bonds_A": {"Sn–O": 2.066}, "mean_B_O_B_angles_degrees": {"in the plane": 180.0, "across the plane": 180.0}, "electronic_permittivity_r2scan": 4.35, "share_of_exact_exchange": 0.23, "orbitals_of_the_edges_r2scan": {"valence": {"O 2p": 1.0}, "conduction": {"O 2s": 0.264, "Sn 5s": 0.685, "Ba 5s": 0.006, "Ba 6s": 0.045}}, "gap_eV": {"r²SCAN": 1.566, "HSE06": 2.514, "dielectric-dependent hybrid": 3.029, "that hybrid with spin–orbit coupling": 3.031}, "structure_before_relaxing_A": {"symbols": ["O", "O", "O", "O", "O", "O", "O", "O", "O", "O", "O", "O", "Sn", "Sn", "Sn", "Sn", "Ba", "Ba", "Ba", "Ba"], "cell": [[5.842, 0.0, 0.0], [0.0, 5.842, 0.0], [0.0, 0.0, 8.262]], "positions": [[1.31445, 1.60655, -0.206546], [4.23545, 1.31445, 0.206546], [1.60655, 4.52755, -0.206546], [4.52755, 4.23545, 0.206546], [0.292106, 0.0, 2.0655], [2.628894, 2.921, 2.0655], [1.31445, 1.60655, 4.337546], [4.23545, 1.31445, 3.924454], [1.60655, 4.52755, 4.337546], [4.52755, 4.23545, 3.924454], [-0.292106, 0.0, 6.1965], [3.213106, 2.921, 6.1965], [0.0, 0.0, 0.0], [2.921, 2.921, 0.0], [0.0, 0.0, 4.131], [2.921, 2.921, 4.131], [2.921, 0.0, 2.0655], [0.0, 2.921, 2.0655], [2.921, 0.0, 6.1965], [0.0, 2.921, 6.1965]]}, "structure_after_relaxing_A": {"symbols": ["O", "O", "O", "O", "O", "O", "O", "O", "O", "O", "O", "O", "Sn", "Sn", "Sn", "Sn", "Ba", "Ba", "Ba", "Ba"], "cell": [[5.842, 0.0, 0.0], [0.0, 5.842, 0.0], [0.0, 0.0, 8.262715]], "positions": [[1.460458, 1.460565, 8.26254], [4.381458, 1.460435, 0.000175], [1.460542, 4.381565, 8.26254], [4.381542, 4.381435, 0.000175], [0.000294, 3.1e-05, 2.065679], [2.920706, 2.921031, 2.065679], [1.460458, 1.460565, 4.131533], [4.381458, 1.460435, 4.131183], [1.460542, 4.381565, 4.131533], [4.381542, 4.381435, 4.131183], [5.841706, -3.1e-05, 6.197037], [2.921294, 2.920969, 6.197037], [0.0, 0.0, 0.0], [2.921, 2.921, 0.0], [0.0, 0.0, 4.131358], [2.921, 2.921, 4.131358], [2.921014, 0.000143, 2.065679], [-1.4e-05, 2.921143, 2.065679], [2.920986, -0.000143, 6.197037], [1.4e-05, 2.920857, 6.197037]]}}], "superlattice": {"thicknesses_A": {"Ba₀.₅Pb₀.₅HfO₃": 22.9, "BaSnO₃": 26.9}, "atoms_held": [1, 3, 6, 8, 11, 14, 17, 20, 23, 26, 29, 31, 34, 36, 39, 42, 45, 48, 51, 53, 56, 59, 63, 66, 70, 73, 76, 79, 82, 85, 89, 92, 95, 98, 102, 105, 108, 111, 115, 118], "structure_before_relaxing_A": {"symbols": ["O", "O", "O", "O", "O", "O", "O", "O", "O", "O", "O", "O", "O", "O", "O", "O", "O", "O", "O", "O", "O", "O", "O", "O", "O", "O", "O", "O", "O", "O", "O", "O", "O", "Hf", "Hf", "Hf", "Hf", "Hf", "Hf", "Hf", "Hf", "Hf", "Hf", "Hf", "Ba", "Ba", "Ba", "Pb", "Pb", "Pb", "Ba", "Ba", "Pb", "Pb", "Pb", "O", "O", "O", "O", "O", "O", "O", "O", "O", "O", "O", "O", "O", "O", "O", "O", "O", "O", "O", "O", "O", "O", "O", "O", "O", "O", "O", "O", "O", "O", "O", "O", "O", "O", "O", "O", "O", "O", "O", "Sn", "Sn", "Sn", "Sn", "Sn", "Sn", "Sn", "Sn", "Sn", "Sn", "Sn", "Sn", "Sn", "Ba", "Ba", "Ba", "Ba", "Ba", "Ba", "Ba", "Ba", "Ba", "Ba", "Ba", "Ba", "Ba"], "cell": [[5.842, 0.0, 0.0], [0.0, 5.842, 0.0], [0.0, 0.0, 49.800701]], "positions": [[1.349635, 1.571376, 49.608821], [1.349635, 1.571376, 8.152439], [1.349635, 1.571376, 16.496758], [4.259919, 1.338911, 8.345106], [4.259919, 1.338911, 16.689425], [1.582081, 4.503089, 49.799915], [1.582081, 4.503089, 8.343533], [1.582081, 4.503089, 16.687852], [4.492365, 4.270624, 8.5362], [4.492365, 4.270624, 16.880519], [0.12623, 0.233721, 2.08608], [0.12623, 0.233721, 10.430399], [0.12623, 0.233721, 18.774718], [2.686371, 2.795779, 2.08608], [2.686371, 2.795779, 10.430399], [2.686371, 2.795779, 18.774718], [1.349635, 1.571376, 4.36404], [1.349635, 1.571376, 12.708359], [1.349635, 1.571376, 21.052678], [4.259919, 1.338911, 4.171373], [4.259919, 1.338911, 12.515692], [4.259919, 1.338911, 20.860011], [1.582081, 4.503089, 4.172947], [1.582081, 4.503089, 12.517266], [1.582081, 4.503089, 20.861585], [4.492365, 4.270624, 3.980279], [4.492365, 4.270624, 12.324598], [4.492365, 4.270624, 20.668917], [5.71577, 5.608279, 6.25824], [5.71577, 5.608279, 14.602559], [3.155629, 3.046221, 6.25824], [3.155629, 3.046221, 14.602559], [3.155629, 3.046221, 22.946878], [-0.0, -0.0, -0.0], [-0.0, -0.0, 8.344319], [-0.0, -0.0, 16.688638], [2.921, 2.921, 8.344319], [2.921, 2.921, 16.688638], [-0.0, -0.0, 4.17216], [-0.0, -0.0, 12.516479], [-0.0, -0.0, 20.860798], [2.921, 2.921, 4.17216], [2.921, 2.921, 12.516479], [2.921, 2.921, 20.860798], [2.960528, 5.802334, 2.08608], [2.960528, 5.802334, 10.430399], [2.960528, 5.802334, 18.774718], [0.153751, 2.766576, 2.08608], [0.153751, 2.766576, 10.430399], [0.153751, 2.766576, 18.774718], [2.881472, 0.039666, 6.25824], [2.881472, 0.039666, 14.602559], [5.688249, 3.075424, 6.25824], [5.688249, 3.075424, 14.602559], [5.688249, 3.075424, 22.946878], [1.460458, 1.460565, 25.012381], [1.460458, 1.460565, 33.275096], [1.460458, 1.460565, 41.537811], [4.381458, 1.460435, 25.012731], [4.381458, 1.460435, 33.275446], [4.381458, 1.460435, 41.538161], [4.381458, 1.460435, 0.000175], [1.460542, 4.381565, 25.012381], [1.460542, 4.381565, 33.275096], [1.460542, 4.381565, 41.537811], [4.381542, 4.381435, 25.012731], [4.381542, 4.381435, 33.275446], [4.381542, 4.381435, 41.538161], [4.381542, 4.381435, 0.000175], [0.000294, 3.1e-05, 27.078235], [0.000294, 3.1e-05, 35.34095], [0.000294, 3.1e-05, 43.603665], [2.920706, 2.921031, 27.078235], [2.920706, 2.921031, 35.34095], [2.920706, 2.921031, 43.603665], [1.460458, 1.460565, 29.144089], [1.460458, 1.460565, 37.406804], [1.460458, 1.460565, 45.669519], [4.381458, 1.460435, 29.143739], [4.381458, 1.460435, 37.406454], [4.381458, 1.460435, 45.669169], [1.460542, 4.381565, 29.144089], [1.460542, 4.381565, 37.406804], [1.460542, 4.381565, 45.669519], [4.381542, 4.381435, 29.143739], [4.381542, 4.381435, 37.406454], [4.381542, 4.381435, 45.669169], [5.841706, 5.841969, 22.946878], [5.841706, 5.841969, 31.209593], [5.841706, 5.841969, 39.472308], [5.841706, 5.841969, 47.735023], [2.921294, 2.920969, 31.209593], [2.921294, 2.920969, 39.472308], [2.921294, 2.920969, 47.735023], [-0.0, 0.0, 25.012556], [-0.0, 0.0, 33.275271], [-0.0, 0.0, 41.537986], [2.921, 2.921, 25.012556], [2.921, 2.921, 33.275271], [2.921, 2.921, 41.537986], [2.921, 2.921, -0.0], [-0.0, 0.0, 29.143914], [-0.0, 0.0, 37.406629], [-0.0, 0.0, 45.669344], [2.921, 2.921, 29.143914], [2.921, 2.921, 37.406629], [2.921, 2.921, 45.669344], [2.921014, 0.000143, 27.078235], [2.921014, 0.000143, 35.34095], [2.921014, 0.000143, 43.603665], [5.841986, 2.921143, 27.078235], [5.841986, 2.921143, 35.34095], [5.841986, 2.921143, 43.603665], [2.920986, 5.841857, 22.946878], [2.920986, 5.841857, 31.209593], [2.920986, 5.841857, 39.472308], [2.920986, 5.841857, 47.735023], [1.4e-05, 2.920857, 31.209593], [1.4e-05, 2.920857, 39.472308], [1.4e-05, 2.920857, 47.735023]]}, "structure_after_relaxing_A": {"symbols": ["O", "O", "O", "O", "O", "O", "O", "O", "O", "O", "O", "O", "O", "O", "O", "O", "O", "O", "O", "O", "O", "O", "O", "O", "O", "O", "O", "O", "O", "O", "O", "O", "O", "Hf", "Hf", "Hf", "Hf", "Hf", "Hf", "Hf", "Hf", "Hf", "Hf", "Hf", "Ba", "Ba", "Ba", "Pb", "Pb", "Pb", "Ba", "Ba", "Pb", "Pb", "Pb", "O", "O", "O", "O", "O", "O", "O", "O", "O", "O", "O", "O", "O", "O", "O", "O", "O", "O", "O", "O", "O", "O", "O", "O", "O", "O", "O", "O", "O", "O", "O", "O", "O", "O", "O", "O", "O", "O", "O", "Sn", "Sn", "Sn", "Sn", "Sn", "Sn", "Sn", "Sn", "Sn", "Sn", "Sn", "Sn", "Sn", "Ba", "Ba", "Ba", "Ba", "Ba", "Ba", "Ba", "Ba", "Ba", "Ba", "Ba", "Ba", "Ba"], "cell": [[5.842, 0.0, 0.0], [0.0, 5.842, 0.0], [0.0, 0.0, 49.800701]], "positions": [[1.444427, 1.480867, 49.759106], [1.349635, 1.571376, 8.152439], [1.369108, 1.551648, 16.525677], [4.259919, 1.338911, 8.345106], [4.275743, 1.353895, 16.683795], [1.471617, 4.383273, 49.799787], [1.582081, 4.503089, 8.343533], [1.568189, 4.488559, 16.682003], [4.492365, 4.270624, 8.5362], [4.471666, 4.291067, 16.866097], [0.081547, 0.182299, 2.090736], [0.12623, 0.233721, 10.430399], [0.100582, 0.212988, 18.783609], [2.719727, 2.842054, 2.083123], [2.686371, 2.795779, 10.430399], [2.708953, 2.819836, 18.783134], [1.31406, 1.606769, 4.296948], [1.349635, 1.571376, 12.708359], [1.319417, 1.601017, 20.979441], [4.229554, 1.309331, 4.170926], [4.259919, 1.338911, 12.515692], [4.232689, 1.313743, 20.860138], [1.609141, 4.530791, 4.179168], [1.582081, 4.503089, 12.517266], [1.609635, 4.532416, 20.859831], [4.517404, 4.243849, 4.0271], [4.492365, 4.270624, 12.324598], [4.514942, 4.247898, 20.762222], [5.7277, 5.621371, 6.259109], [5.71577, 5.608279, 14.602559], [3.142293, 3.030554, 6.25418], [3.155629, 3.046221, 14.602559], [3.093915, 2.985147, 22.958186], [-0.000281, -0.023246, 0.01016], [0.0, 0.0, 8.344319], [-0.002462, -0.005855, 16.688751], [2.921, 2.921, 8.344319], [2.925039, 2.922452, 16.688966], [-0.006006, -0.011296, 4.173495], [0.0, 0.0, 12.516479], [0.005639, 0.003835, 20.865767], [2.932454, 2.926317, 4.170326], [2.921, 2.921, 12.516479], [2.914337, 2.914638, 20.863917], [2.950292, 5.805583, 2.063861], [2.960528, 5.802334, 10.430399], [2.96083, 5.799794, 18.771631], [0.203578, 2.711159, 2.087342], [0.153751, 2.766576, 10.430399], [0.172904, 2.738916, 18.809779], [2.879704, 0.04122, 6.25924], [2.881472, 0.039666, 14.602559], [5.687639, 3.076511, 6.249402], [5.688249, 3.075424, 14.602559], [5.642958, 3.111653, 22.99505], [1.467277, 1.452406, 24.960895], [1.460458, 1.460565, 33.275096], [1.459812, 1.460409, 41.529944], [4.371927, 1.446895, 25.01152], [4.381458, 1.460435, 33.275446], [4.381013, 1.459404, 41.537058], [4.363836, 1.453876, 0.007176], [1.474582, 4.391489, 25.015966], [1.460542, 4.381565, 33.275096], [1.460814, 4.381611, 41.536091], [4.419909, 4.341759, 25.033221], [4.381542, 4.381435, 33.275446], [4.381941, 4.380679, 41.543112], [4.360143, 4.387565, 0.069175], [0.014992, 0.017743, 27.074044], [0.000294, 3.1e-05, 35.34095], [0.009923, 0.00756, 43.600887], [2.904572, 2.901947, 27.074173], [2.920706, 2.921031, 35.34095], [2.911208, 2.911051, 43.601001], [1.462628, 1.457478, 29.153569], [1.460458, 1.460565, 37.406804], [1.461684, 1.458611, 45.6913], [4.380881, 1.459411, 29.141314], [4.381458, 1.460435, 37.406454], [4.381829, 1.459906, 45.667623], [1.460816, 4.381296, 29.138976], [1.460542, 4.381565, 37.406804], [1.459973, 4.378337, 45.669604], [4.381289, 4.380789, 29.12392], [4.381542, 4.381435, 37.406454], [4.378597, 4.382031, 45.646935], [5.778368, 5.66984, 22.958611], [5.837172, 5.836411, 31.207808], [5.841706, 5.841969, 39.472308], [5.819953, 5.821982, 47.72516], [2.92528, 2.92617, 31.207855], [2.921294, 2.920969, 39.472308], [2.94747, 2.942615, 47.729977], [-0.000164, 0.012481, 25.007597], [0.0, 0.0, 33.275271], [0.000594, 0.000211, 41.53668], [2.906088, 2.919543, 25.007897], [2.921, 2.921, 33.275271], [2.920192, 2.919908, 41.53749], [2.929301, 2.91344, 0.013185], [0.000839, 0.000563, 29.141265], [0.0, 0.0, 37.406629], [-0.001608, -0.003803, 45.664805], [2.919404, 2.919071, 29.141361], [2.921, 2.921, 37.406629], [2.922716, 2.92123, 45.66795], [2.92133, -0.001755, 27.083762], [2.921014, 0.000143, 35.34095], [2.920858, -0.001018, 43.599946], [5.839455, 2.921413, 27.06598], [5.841986, 2.921143, 35.34095], [5.841933, 2.919772, 43.60192], [2.891288, 5.86947, 22.967513], [2.921171, 5.841244, 31.210347], [2.920986, 5.841857, 39.472308], [2.919532, 5.841007, 47.713245], [-0.000404, 2.92089, 31.20847], [1.4e-05, 2.920857, 39.472308], [0.001994, 2.909598, 47.73124]]}}, "run_times": ["r²SCAN relaxation of a strained layer in the DFT code, 4 runs (20 atoms): 31 to 71 s each on 16 vCPUs (AMD EPYC, Intel Xeon).", "r²SCAN bands and permittivity of a strained layer in the DFT code, 2 runs (20 atoms): 57 to 138 s each on 16 vCPUs (AMD EPYC).", "r²SCAN, HSE06, dielectric-dependent hybrid and spin–orbit levels of a strained layer in the DFT code, 2 runs (20 atoms): 113 to 380 s each on 16 vCPUs (AMD EPYC).", "r²SCAN relaxation of the superlattice (120 atoms): 407 s on 16 vCPUs (AMD EPYC)."]}